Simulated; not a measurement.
{"formula": "SrAgAu2In", "space_group": "I-4m2", "property": "relaxed structure and formation energy", "method": {"name": "r²SCAN", "program": "dft", "known_error": "On alloys and other crystals with few anions or none in our tests, it missed measured formation enthalpies by 0.05 eV per atom and volumes by 1.5% on average. Its competing phases and elements may have used any of our builds. Put on one zero, their energies agreed within 0.13 meV per atom in nine of ten, but about one magnetic run in fifty ended in another state."}, "notes": ["A learned potential took the relaxation's first steps, and DFT finished it. No distortion of lower symmetry was looked for, except any that an order of spins or orbitals brings, so the crystal may be unstable against one.", "The values with spin–orbit coupling rest on a further run, with no atom moved. All the others leave it out.", "The hull is built from a list of measured and predicted phases of these elements, in the same method. Most of those were relaxed by a learned potential and then loosely by DFT, which in a few left the potential's cell as it was.", "In our tests the cohesive energies of 22 transition metals missed by 0.4 eV per atom on average, and a compound carries its elements' errors in proportion.", "The states at the Fermi level are averaged over about 0.1 eV.", "The formation energy is relative to fcc Sr (ferromagnetic in r²SCAN, unlike the real metal; the moments lower that metal by about 8 meV per Sr atom), fcc Ag, fcc Au and tetragonal In.", "Our list of phases has no other structure of this formula, so none was compared."], "values": {"formation_energy_eV_per_atom": -0.542, "energy_above_hull_meV_per_atom": 17, "cohesive_energy_eV_per_atom": 3.32, "band_gap_eV": 0.0, "states_at_fermi_level_per_eV_per_atom": 0.31, "unenhanced_sommerfeld_coefficient_mJ_per_K2_per_mol_of_atoms": 0.74, "density_g_per_cm3": 9.87, "volume_Å3_per_atom": 23.7, "magnetic_order": "none", "formation_energy_with_spin_orbit_eV_per_atom": -0.546, "band_gap_with_spin_orbit_eV": 0.0, "states_at_fermi_level_with_spin_orbit_per_eV_per_atom": 0.32, "dimensions_of_bonding": 3, "is_polar": false, "nearest_neighbours_Å": {"Au–Au": 2.73, "Ag–Au": 2.83, "Au–In": 2.83, "Sr–Au": 3.33}, "neighbours": {"Sr": "8 Au at 3.33 Å, 4 Ag at 3.86 Å and 4 In at 3.86 Å", "Ag": "4 Au at 2.83 Å, 4 In at 3.04 Å and 4 Sr at 3.86 Å", "Au": "1 Au at 2.73 Å, 2 Ag at 2.83 Å, 2 In at 2.83 Å and 4 Sr at 3.33 Å", "In": "4 Au at 2.83 Å, 4 Ag at 3.04 Å and 4 Sr at 3.86 Å"}, "lowest_mixture_of_other_formulas": [{"formula": "SrAu2In2", "space_group": "Pnma", "share_of_atoms": 0.5, "formation_energy_eV_per_atom": -0.641, "structure_is_from": "the Materials Project"}, {"formula": "SrAu2", "space_group": "Imma", "share_of_atoms": 0.3, "formation_energy_eV_per_atom": -0.793, "structure_is_from": "the Materials Project"}, {"formula": "Ag", "share_of_atoms": 0.2}], "energy_above_that_mixture_meV_per_atom": 17}, "structure": {"cell": {"a": 4.298, "c": 12.831}, "sites": [["Sr", "2a", 0, 0, 0], ["Ag", "2c", 0, 0.5, 0.25], ["Au", "4e", 0, 0, 0.3937], ["In", "2d", 0, 0.5, 0.75]], "relaxed_in": "r²SCAN", "before_relaxation": {"source": "a calculated one from the Alexandria database", "space_group": "I-4m2", "cell": {"a": 4.332, "c": 12.993}, "sites": [["Sr", "2a", 0, 0, 0], ["Ag", "2c", 0, 0.5, 0.25], ["Au", "4e", 0, 0, 0.3945], ["In", "2d", 0, 0.5, 0.75]]}}, "notes_on_the_results": {"notes": ["No lower state came from starting with parallel spins."]}, "run_times": {"relaxation_and_ground_state": ["The learned potential PET-MAD, first guess at the structure, which DFT may not use (5 atoms): 12 s on 4 vCPUs (AMD EPYC).", "r²SCAN single point, 5 runs (5 atoms): from 8 s (72 k-points, spin-polarised) to 14 s (800 k-points) on 4 vCPUs (AMD EPYC), summing to 51 s.", "r²SCAN relaxation (5 atoms, 288 k-points, 4 steps): 14 s on 4 vCPUs (AMD EPYC).", "r²SCAN relaxation (5 atoms, 800 k-points, 3 steps): 10 s on 16 vCPUs (AMD EPYC).", "r²SCAN single point with band energies (5 atoms, 400 k-points, bands at 172 k-points): 21 s on 4 vCPUs (AMD EPYC).", "r²SCAN single point with density of states (5 atoms, 147 k-points, 1,176-point k-mesh for the density of states): 13 s on 4 vCPUs (AMD EPYC).", "r²SCAN+SOC single point with density of states (5 atoms, 147 k-points, 1,176-point k-mesh for the density of states): 16 s on 16 vCPUs (AMD EPYC).", "Together these used 14 vCPU-minutes."]}}